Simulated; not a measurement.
{"formula": "InGeSe3", "space_group": "P-31m", "property": "Bader charges", "method": {"name": "r²SCAN+rVV10, with Bader's analysis of the density", "program": "our DFT code", "known_error": "In our tests on over 100 crystals, our DFT code's and VASP's mean charges of an element differed by 0.01 e in the median, and by about 0.3 e at most, in perchlorates, where our DFT code's match a calculation with all the electrons."}, "notes": ["A Bader charge is not an oxidation state: in a salt it's usually smaller, and in an alloy it also counts how the atoms share the space.", "Our own script averages the atoms' charges, and gives any maximum of the density on a bond between two like atoms of a non-metal or metalloid to those atoms."], "caution": "The crystal's structure or ground state is in some doubt; see the notes after the results.", "structure": {"cell": {"a": 6.6, "c": 6.79}, "sites": [["In", "2c", "1/3", "2/3", 0], ["Ge", "2e", 0, 0, 0.174], ["Se", "6k", 0.3459, 0, 0.2621]], "relaxed_in": "r²SCAN+rVV10", "starting_structure": "a calculated one, made by putting other elements into a structure from the Materials Project or the Crystallography Open Database and relaxing it with the learned potential PET-OMat"}, "values": {"mean_charges_e": {"In": 1.19, "Ge": 0.76, "Se": -0.65}, "mean_basin_volumes_Å3": {"In": 17.3, "Ge": 16.3, "Se": 31.5}}, "ground_state": {"method": "r²SCAN+rVV10", "program": "our DFT code", "energy_above_hull_meV_per_atom": 0, "magnetic_order": "none"}, "notes_on_the_results": {"notes": ["The remaining notes are on the crystal's structure and ground state.", "At its size, the gap in r²SCAN+rVV10 is typically 20 to 40% too narrow, by our tests, and can be under half the real one."]}, "run_times": {"this_property": ["Our DFT code, r²SCAN+rVV10 single point with Bader charges (10 atoms, 192 k-points): 22 s on 4 vCPUs (AMD EPYC)."]}}